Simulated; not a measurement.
{"material": "amorphous SiO₂/largely crystalline HfO₂ with an oxide layer of 75% Ga and 25% Ba", "family": "dipole layers between amorphous silica and largely crystalline hafnia", "design": {"dopant": "Ga", "codopant": "Ba", "share": 25}, "added_cations_1e14_per_cm2": {"Ba": 1.81, "Ga": 5.44}, "method": "Learned potentials made this structure. NEP89 quenched the two films, and PET-MAD relaxed them, and then, with every mass set to 25 u, melted the middle of the stack at 5000 K, held it at 3200 K for 4.5 ps, cooled it to 1400 K in 9 ps and then to 100 K, and relaxed it. r²SCAN at 500 eV (PAW, Γ point, dipole correction) then relaxed it for up to 12 steps, towards 0.12 eV/Å. Atoms tagged 0 stayed where the potentials put them, and those tagged 2 moved as one body. The undoped stacks' and crystalline oxides' values were calculated beforehand in the DFT code, with the same PAW files. A threshold shift is the vacuum step of a blank, which is the same stack with a layer of HfO₂, less this stack's.", "check_against_measurements": "This method missed its check: for six elements, differences between mean shifts were 0.32 V off, where 0.25 was allowed and predicting no change gives 0.44. That supports a large change's direction, and not its size. The other quantities are unchecked. No measured shift was compared for Ba. No measured shift was compared for Ga.", "limits": "There is no silicon channel, gate metal or fixed charge, and the layer was put at the interface by hand. The potentials have no explicit long-range electrostatics. PET-MAD's energies favour large dipoles more than r²SCAN's do, so it probably exaggerates differences between layers. The slab's free faces can set its gap. The melt's height is fixed by an assumed volume for each oxide, which the added thickness mostly repeats.", "note": "This is one small glass. Its step scatters from glass to glass by 0.6 to 1.2 V, depending on the layer, so only the mean of many is a prediction. A state's shares are as the DFT code divides it among the atoms, and another division would give other shares.", "zero_of_the_shifts": "The blank only adds HfO₂ to HfO₂, which should shift nothing, yet its vacuum step lies 0.26 ± 0.05 V from that of the stack with no layer, for an unknown cause. So the zero of these shifts is unsure by about that much, and those from the blank were mostly more negative than the measured ones.", "threshold_shift_of_all_cells_V": {"mean": -0.39, "standard_error": 0.079, "cells": 128, "mean_from_the_stack_with_no_layer": -0.126}, "r2SCAN": {"vacuum_step_hafnia_less_silica_eV": -0.981, "slab_gap_eV": 4.28, "highest_filled_state_shares": {"O": 0.94, "Si": 0.02, "Hf": 0.01, "Ga": 0.02, "Ba": 0.0}, "lowest_empty_state_shares": {"O": 0.54, "Si": 0.02, "Hf": 0.34, "Ga": 0.07, "Ba": 0.03}, "threshold_shift_V": -0.314, "largest_force_left_eV_per_angstrom": 0.108, "dopants": {"Ba": {"effective_coordination_number": 6.18, "oxygen_bond_angstrom": 2.813, "share_of_its_oxygens_on_Si": 0.57, "share_of_its_oxygens_on_Hf": 0.36}, "Ga": {"effective_coordination_number": 4.02, "oxygen_bond_angstrom": 1.849, "share_of_its_oxygens_on_Si": 0.68, "share_of_its_oxygens_on_Hf": 0.32}}, "Si_O_Si_bridges": 39, "oxygens_on_one_Si": 17, "O_O_bonds": 0}, "structure_from_the_learned_potentials": {"cell_angstrom": [10.5, 10.5, 29.0], "elements": "O O Si O O O O Si O O O Si O O O Si O Si Si O O O O O O O Si O Si Si O O O Si O O Si O Si O Si O O O O Si O O Si O Si O O O O Si O O Si O O Si Si O O Si Si O Si Si O O O O Hf O O O O O O O O O Hf Hf O Hf Hf O O Hf O Hf O O O Hf O Hf Hf O O O O O O Hf Hf O O O Hf Hf O O Hf O Hf O O Hf O O O Hf O O O O Hf Hf O Hf O O O Hf O O O O Hf Hf O O O Ga O O Ga O O O O Ga O Ga Ga Ba Ga Ba O", "tags": "1000100110000110010010110010011010101111100110011111001110000100111100112212111222122212111221121121212122212211121212112222122111122211211121211111111111111111111", "positions_angstrom": [[7.22, 7.447, 10.533], [10.329, 9.98, 5.497], [3.38, 1.358, 6.2], [6.757, 5.049, 8.394], [0.886, 9.348, 9.896], [6.169, 8.656, 5.697], [4.841, 9.188, 7.879], [4.62, 1.236, 14.034], [6.263, 7.565, 13.745], [3.032, 5.545, 5.272], [8.821, 7.913, 5.573], [7.364, 7.682, 6.24], [7.902, 3.769, 6.425], [9.504, 6.848, 9.575], [4.432, 1.587, 10.395], [0.332, 0.782, 6.316], [10.494, 8.426, 7.606], [3.655, 2.386, 9.207], [10.331, 9.633, 8.695], [9.469, 2.91, 8.421], [9.098, 4.454, 10.536], [4.723, 3.605, 9.021], [4.502, 7.293, 9.557], [7.293, 2.76, 9.833], [10.488, 4.592, 6.717], [1.016, 7.548, 5.306], [8.917, 2.962, 9.906], [3.54, 8.05, 5.934], [9.413, 3.357, 6.861], [10.256, 5.588, 10.24], [1.192, 3.331, 12.072], [0.295, 0.471, 7.919], [9.997, 1.979, 10.638], [10.304, 8.426, 5.975], [6.744, 9.245, 16.307], [1.853, 0.997, 5.88], [1.834, 9.727, 11.127], [5.738, 9.74, 10.295], [4.694, 0.194, 11.1], [4.26, 10.032, 17.846], [1.11, 2.198, 10.964], [9.912, 2.078, 5.993], [6.963, 6.157, 5.937], [6.178, 4.838, 10.936], [0.849, 4.949, 9.233], [3.625, 4.202, 6.038], [1.872, 6.428, 7.438], [1.665, 0.787, 11.521], [8.204, 7.856, 9.329], [3.421, 9.694, 10.407], [6.219, 4.009, 9.574], [8.83, 8.646, 14.172], [3.558, 1.579, 7.807], [3.666, 2.724, 5.349], [4.806, 0.264, 12.675], [4.659, 8.846, 9.419], [8.189, 9.302, 18.466], [4.324, 0.111, 5.733], [2.386, 6.914, 5.954], [5.187, 4.408, 6.406], [7.48, 7.823, 7.84], [9.793, 9.584, 15.125], [4.714, 9.126, 6.278], [2.556, 3.998, 7.262], [1.893, 8.842, 12.411], [0.818, 4.68, 12.922], [4.735, 7.011, 13.709], [2.125, 2.592, 9.73], [6.7, 4.818, 6.783], [1.29, 4.928, 7.674], [0.335, 5.822, 11.744], [8.854, 9.388, 9.338], [6.42, 5.763, 23.664], [1.169, 8.517, 21.903], [2.999, 3.738, 17.806], [1.161, 5.79, 21.712], [3.015, 3.418, 15.93], [3.142, 5.886, 18.008], [3.708, 8.035, 14.314], [4.673, 8.519, 21.891], [4.672, 0.544, 21.706], [6.42, 0.513, 23.659], [6.743, 6.812, 19.036], [2.917, 5.765, 23.657], [9.922, 9.637, 22.201], [8.168, 1.8, 23.296], [2.99, 4.641, 20.049], [8.168, 7.049, 23.293], [0.982, 0.85, 19.567], [9.72, 1.749, 19.178], [2.016, 1.874, 18.047], [4.669, 1.802, 23.29], [4.668, 3.268, 21.901], [4.673, 0.655, 19.632], [4.469, 2.335, 18.512], [9.919, 8.202, 23.728], [0.752, 10.078, 14.63], [8.168, 0.568, 19.52], [6.417, 8.205, 23.715], [4.754, 5.844, 19.515], [4.669, 7.054, 23.285], [4.402, 7.797, 19.394], [6.417, 2.954, 23.725], [9.681, 6.717, 18.872], [1.165, 3.265, 21.9], [9.916, 5.76, 23.664], [8.175, 8.514, 21.903], [10.16, 8.611, 18.339], [9.914, 4.384, 22.193], [9.916, 2.952, 23.721], [5.234, 4.622, 17.64], [9.976, 4.575, 20.163], [8.258, 5.483, 19.511], [2.916, 4.385, 22.193], [10.025, 9.852, 20.088], [2.923, 8.204, 23.714], [2.682, 0.292, 16.789], [9.923, 0.512, 23.672], [3.18, 7.858, 17.759], [5.047, 7.41, 16.938], [2.917, 2.954, 23.72], [2.922, 9.637, 22.189], [8.175, 0.538, 21.715], [4.67, 5.789, 21.708], [7.455, 6.233, 15.792], [1.168, 1.801, 23.292], [2.924, 0.513, 23.657], [1.059, 4.399, 17.953], [6.21, 9.801, 19.935], [1.476, 7.641, 18.904], [6.43, 3.069, 18.46], [6.419, 4.386, 22.195], [8.166, 3.261, 21.901], [1.166, 7.051, 23.292], [8.062, 4.18, 18.033], [2.174, 5.131, 13.633], [8.167, 5.788, 21.711], [1.077, 5.681, 19.436], [6.551, 1.805, 20.0], [2.869, 10.451, 20.108], [1.165, 0.542, 21.711], [1.042, 10.15, 17.968], [6.426, 9.637, 22.19], [6.234, 8.562, 18.245], [4.246, 2.703, 13.502], [4.471, 6.562, 12.209], [6.343, 4.508, 20.067], [7.396, 7.982, 15.133], [10.075, 4.458, 13.911], [8.998, 0.496, 15.493], [5.746, 5.833, 16.288], [4.771, 5.566, 14.675], [3.372, 0.473, 14.843], [2.41, 8.901, 16.257], [5.955, 1.262, 14.931], [7.224, 0.493, 15.975], [9.94, 8.591, 16.418], [5.59, 6.564, 10.815], [2.335, 9.195, 14.196], [8.15, 5.845, 12.918], [3.512, 4.144, 14.323], [9.876, 3.21, 16.404], [7.294, 1.4, 17.606]]}, "structure_after_r2SCAN": {"cell_angstrom": [10.5, 10.5, 29.0], "elements": "O O Si O O O O Si O O O Si O O O Si O Si Si O O O O O O O Si O Si Si O O O Si O O Si O Si O Si O O O O Si O O Si O Si O O O O Si O O Si O O Si Si O O Si Si O Si Si O O O O Hf O O O O O O O O O Hf Hf O Hf Hf O O Hf O Hf O O O Hf O Hf Hf O O O O O O Hf Hf O O O Hf Hf O O Hf O Hf O O Hf O O O Hf O O O O Hf Hf O Hf O O O Hf O O O O Hf Hf O O O Ga O O Ga O O O O Ga O Ga Ga Ba Ga Ba O", "tags": "1000100110000110010010110010011010101111100110011111001110000100111100112212111222122212111221121121212122212211121212112222122111122211211121211111111111111111111", "positions_angstrom": [[7.21, 7.453, 10.527], [10.329, 9.98, 5.497], [3.38, 1.358, 6.2], [6.757, 5.049, 8.394], [0.894, 9.355, 9.881], [6.169, 8.656, 5.697], [4.841, 9.188, 7.879], [4.568, 1.369, 13.924], [6.139, 7.743, 13.628], [3.032, 5.545, 5.272], [8.821, 7.913, 5.573], [7.364, 7.682, 6.24], [7.902, 3.769, 6.425], [9.493, 6.852, 9.551], [4.446, 1.565, 10.346], [0.332, 0.782, 6.316], [10.494, 8.426, 7.606], [3.652, 2.395, 9.2], [10.331, 9.633, 8.695], [9.469, 2.91, 8.421], [9.094, 4.472, 10.529], [4.723, 3.605, 9.021], [4.515, 7.274, 9.508], [7.291, 2.774, 9.837], [10.488, 4.592, 6.717], [1.016, 7.548, 5.306], [8.916, 2.978, 9.909], [3.54, 8.05, 5.934], [9.413, 3.357, 6.861], [10.248, 5.601, 10.224], [1.183, 3.369, 12.072], [0.295, 0.471, 7.919], [10.003, 2.003, 10.641], [10.304, 8.426, 5.975], [6.676, 9.485, 16.203], [1.853, 0.997, 5.88], [1.828, 9.751, 11.112], [5.737, 9.712, 10.293], [4.697, 0.188, 11.069], [4.216, 10.327, 17.737], [1.113, 2.232, 10.965], [9.912, 2.078, 5.993], [6.963, 6.157, 5.937], [6.166, 4.854, 10.939], [0.839, 4.949, 9.225], [3.625, 4.202, 6.038], [1.872, 6.428, 7.438], [1.687, 0.815, 11.488], [8.198, 7.862, 9.324], [3.419, 9.681, 10.397], [6.215, 4.02, 9.58], [8.719, 8.847, 14.055], [3.558, 1.579, 7.807], [3.666, 2.724, 5.349], [4.802, 0.32, 12.638], [4.653, 8.831, 9.412], [8.153, 9.561, 18.36], [4.324, 0.111, 5.733], [2.386, 6.914, 5.954], [5.187, 4.408, 6.406], [7.48, 7.823, 7.84], [9.704, 9.778, 14.992], [4.714, 9.126, 6.278], [2.556, 3.998, 7.262], [1.854, 8.875, 12.399], [0.796, 4.732, 12.899], [4.638, 7.11, 13.634], [2.133, 2.628, 9.732], [6.7, 4.818, 6.783], [1.29, 4.928, 7.674], [0.338, 5.865, 11.714], [8.854, 9.39, 9.34], [6.389, 6.051, 23.565], [1.138, 8.805, 21.804], [2.989, 3.983, 17.716], [1.13, 6.077, 21.613], [3.064, 3.474, 15.863], [3.12, 6.138, 17.897], [3.566, 8.056, 14.295], [4.642, 8.807, 21.793], [4.641, 0.832, 21.608], [6.389, 0.801, 23.56], [6.706, 7.064, 18.923], [2.886, 6.052, 23.559], [9.891, 9.925, 22.102], [8.137, 2.088, 23.197], [2.955, 4.915, 19.951], [8.137, 7.337, 23.195], [0.947, 1.09, 19.468], [9.689, 1.992, 19.051], [1.985, 2.125, 17.984], [4.638, 2.09, 23.191], [4.637, 3.556, 21.802], [4.635, 0.906, 19.542], [4.425, 2.624, 18.507], [9.888, 8.49, 23.629], [0.656, 10.22, 14.453], [8.138, 0.818, 19.417], [6.386, 8.492, 23.616], [4.724, 6.114, 19.425], [4.638, 7.342, 23.186], [4.37, 8.063, 19.28], [6.386, 3.242, 23.626], [9.647, 6.964, 18.736], [1.134, 3.553, 21.802], [9.886, 6.048, 23.565], [8.144, 8.802, 21.804], [10.122, 8.86, 18.217], [9.884, 4.672, 22.095], [9.885, 3.24, 23.622], [5.194, 4.855, 17.546], [9.946, 4.844, 20.061], [8.233, 5.742, 19.403], [2.885, 4.673, 22.095], [9.992, 10.105, 19.982], [2.892, 8.491, 23.616], [2.646, 0.577, 16.689], [9.892, 0.799, 23.574], [3.145, 8.106, 17.647], [5.014, 7.646, 16.841], [2.886, 3.241, 23.622], [2.891, 9.924, 22.091], [8.144, 0.826, 21.617], [4.64, 6.077, 21.609], [7.398, 6.488, 15.688], [1.137, 2.088, 23.194], [2.893, 0.8, 23.558], [1.059, 4.645, 17.849], [6.183, 10.067, 19.831], [1.438, 7.885, 18.779], [6.402, 3.324, 18.376], [6.388, 4.673, 22.096], [8.135, 3.548, 21.802], [1.135, 7.339, 23.193], [8.029, 4.425, 17.943], [2.133, 5.204, 13.632], [8.136, 6.076, 21.613], [1.042, 5.935, 19.329], [6.538, 2.06, 19.902], [2.833, 10.677, 20.009], [1.134, 0.83, 21.613], [1.0, 10.411, 17.854], [6.395, 9.925, 22.091], [6.208, 8.814, 18.147], [4.194, 2.817, 13.338], [4.377, 6.618, 12.144], [6.318, 4.775, 19.969], [7.263, 8.222, 15.002], [10.037, 4.533, 13.869], [8.937, 0.703, 15.368], [5.706, 6.06, 16.203], [4.746, 5.679, 14.606], [3.315, 0.632, 14.726], [2.346, 9.177, 16.172], [5.893, 1.464, 14.83], [7.176, 0.724, 15.876], [9.867, 8.814, 16.304], [5.568, 6.571, 10.81], [2.258, 9.307, 14.179], [8.194, 6.033, 12.93], [3.514, 4.233, 14.247], [9.874, 3.326, 16.405], [7.249, 1.657, 17.489]]}, "run_times": ["melt and quench of 2 cells with the learned potential PET-MAD, 64 runs (163 atoms): 2,168 to 7,586 s each on 4 vCPUs (AMD EPYC, Intel Xeon).", "r²SCAN relaxation, 128 runs (163 atoms): 116 to 710 s each on 16 vCPUs (AMD EPYC, Intel Xeon).", "HSE06 single point, 4 runs (163 atoms): 454 to 679 s each on 16 vCPUs (AMD EPYC)."]}